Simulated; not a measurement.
{"formula": "V3WFe2", "space_group": "P4/mmm", "property": "plasma frequency and Fermi velocity", "method": {"name": "r²SCAN", "program": "The DFT code and BoltzTraP2 26.3.1", "known_error": "In our tests on 28 metals, its plasma frequencies missed the measured ones by 13% in the median and were mostly too high, most of all in the magnets Fe and FeSn, at 1.7 and 2.6 times the measured."}, "notes": ["BoltzTraP2 interpolated the bands from 576 irreducible k-points. The sums over the Fermi surface are at 300 K, without spin–orbit coupling. The plasma frequency is Drude's, unscreened. All electrons are taken to have one mean free path λ, which isn't calculated. Correlations that make electrons heavier are left out.", "These are the figures of the magnetic order that is given, and can change much with that order.", "The remaining notes are on the crystal's structure and ground state.", "r²SCAN puts the magnetic metals Cr, Fe and Co too low in energy beside many of their compounds, so one that has been made can seem unstable, most of all where that element is among its competing phases.", "r²SCAN can give a metal moments that are too large, or that the real one lacks, and can choose the wrong order."], "values": {"plasma_frequency_eV": 5.05, "rms_fermi_velocity_1e5_m_per_s": 4.28, "resistivity_times_mean_free_path_1e-16_ohm_m2": 8.89, "lowest_plasma_frequency_eV": 5.04, "highest_plasma_frequency_eV": 5.06, "resistivity_times_mean_free_path_along_best_axis_1e-16_ohm_m2": 8.89, "resistivity_times_mean_free_path_along_worst_axis_1e-16_ohm_m2": 8.89, "spin_polarisation_of_current_percent": -9}, "structure": {"cell": {"a": 3.005, "c": 8.868}, "sites": [["V", "1a", 0, 0, 0], ["V", "2g", 0, 0, 0.3278], ["W", "1d", 0.5, 0.5, 0.5], ["Fe", "2h", 0.5, 0.5, 0.163]], "relaxed_in": "r²SCAN", "starting_structure": "a calculated one from the Alexandria database"}, "ground_state": {"method": "r²SCAN", "program": "dft", "energy_above_hull_meV_per_atom": 62, "magnetic_order": "ferrimagnetic"}, "notes_on_the_results": {"notes": ["The plasma frequency is 5.04 eV in the ab plane and 5.06 along c, with a root mean square of 5.05.", "The mean plasma frequency is 3.40 eV for the majority spin and 3.73 eV for the minority spin, which add in squares. In these sums the two spins have 0.47 and 0.24 states per eV and atom, with root-mean-square velocities of 3.55 and 5.43 × 10⁵ m/s. With one relaxation time, the current's spin polarisation is 9%, in favour of the minority spin."]}, "run_times": {"this_property": ["r²SCAN single point with band energies (6 atoms, 1,024 k-points, bands at 105 k-points, spin-polarised): 47 s on 4 vCPUs (Intel Xeon).", "r²SCAN single point with band energies, 4 runs (6 atoms, 1,024 k-points, spin-polarised): from 13 s (bands at 576 k-points) to 39 s (bands at 320 k-points) on 16 vCPUs (Intel Xeon), summing to 86 s.", "BoltzTraP2, band interpolation and Boltzmann transport, 3 runs (6 atoms): from 7 s (14 bands, 105 irreducible k-points) to 8 s (15 bands, 576 irreducible k-points) on 4 vCPUs (AMD EPYC), summing to 22 s.", "Together these used 28 vCPU-minutes."]}}